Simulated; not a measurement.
{"formula": "Cr2MnFeAl2", "space_group": "P4mm", "property": "magnetocrystalline anisotropy and orbital moments", "method": {"name": "r²SCAN with spin–orbit coupling, in the projected form, by second variation, summed by tetrahedra", "program": "dft", "known_error": "On 20 ferromagnetic metals in our tests, given their measured structures and orders, it had the measured easy direction for 16 and the anisotropy constant within a factor of two for 10, but another order can reverse its sign. r²SCAN has no unique form for spins that can tilt. On 60 random magnets with small cells, in the DFT code but with smearing, older PAW data and coarser k-meshes, the spin–orbit part in its multicollinear form, which we trust less, differed from the projected form's by a median of 21%, and had the other sign for 6. In the projected form, second variation came within 10% of self-consistent runs for 56 of the 58 of those that had both."}, "notes": ["The anisotropy is for 0 K, and includes the dipolar energy. We haven't tested the orbital moments against measurements.", "The remaining notes are on the crystal's structure and ground state.", "r²SCAN puts the magnetic metals Cr, Fe and Co too low in energy beside many of their compounds, so one that has been made can seem unstable, most of all where that element is among its competing phases.", "r²SCAN can give a metal moments that are too large, or that the real one lacks, and can choose the wrong order.", "r²SCAN's large moments on Cr made several metals' volumes over 5% too large in our tests."], "caution": "The crystal's structure or ground state is in some doubt; see the notes after the results.", "structure": {"cell": {"a": 2.963, "c": 9.344}, "sites": [["Cr", "1a", 0, 0, 0], ["Cr", "1a", 0, 0, 0.3427], ["Mn", "1b", 0.5, 0.5, 0.5209], ["Fe", "1b", 0.5, 0.5, 0.8491], ["Al", "1a", 0, 0, 0.6993], ["Al", "1b", 0.5, 0.5, 0.1687]], "relaxed_in": "r²SCAN", "starting_structure": "a calculated one, made by putting other elements into a structure from the Materials Project or the Crystallography Open Database and relaxing it with the learned potential PET-OMat"}, "values": {"anisotropy_constant_MJ_per_m3": 0.29, "anisotropy_energy_meV_per_magnetic_atom": 0.038, "easy_axis": "c", "hard_axis": "[110]", "direction_is_clear_of_the_k_point_error": true, "orbital_moments_μB": {"spins along c": {"Cr1": -0.008, "Cr2": -0.012, "Mn": 0.009, "Fe": 0.041}, "spins along [1 −1 0]": {"Cr1": -0.014, "Cr2": -0.012, "Mn": 0.013, "Fe": 0.044}}}, "ground_state": {"method": "r²SCAN", "program": "dft", "energy_above_hull_meV_per_atom": 133, "magnetic_order": "antiferromagnetic"}, "notes_on_the_results": {"notes": ["In the calculated order, spins are opposed in half of the Cr1–Fe pairs at 2.53 Å and in half of the Cr2–Mn pairs at 2.68 Å. An element's sites are numbered as they come in the structure. The real crystal's pattern can be another.", "Spin–orbit coupling is added to the collinear state by second variation. In r²SCAN the spin moments within atomic spheres are Cr1 ±2.64, Cr2 ±3.22, Mn ±3.63, Fe ±2.16 μB. The magnetic atoms are taken to be those of Cr1, Cr2, Mn and Fe.", "The easiest direction is c. Spins along [1 −1 0] cost 0.0376 meV per magnetic atom more, and along [110], the hardest, 0.0571. The barrier between the first two is K = 0.294 MJ/m³, to within about 0.017 from the k-points and how they are summed. The order has less symmetry than the crystal, and these directions are for one of its domains.", "In meV per magnetic atom, the energy along [1 −1 0] less that along c is made of +0.046 from spin–orbit coupling in second variation with smearing, −0.002 from removing the smearing and −0.006 from the dipolar fields between the atoms (without a sample's shape). Half the change in each element's spin–orbit energy is Cr +0.005, Mn −0.007, Fe +0.047, Al +0.001. That splits what two elements cause together equally between them, and would add up to the first part if second order were exact.", "Orbital moments are means over a site's atoms, projected on orthogonalised (Löwdin) atomic orbitals, in second variation, and positive where parallel to the atom's spin.", "The dipolar part is summed over the spin density of the run without spin–orbit coupling. It leaves out each atom's field on itself, taking an atom to be all the points that lie nearest to it. With touching spheres as the atoms, it would be −0.008 meV per magnetic atom, in place of −0.006.", "In its projected form, r²SCAN sees the spin density only along the direction that is being tested, so a tilt of the spins away from that direction has no exchange field.", "The finest k-mesh has 1,944 points. The directions' energies are summed on it by tetrahedra, which have no smearing but converge more slowly with the k-mesh. The density, the spin and orbital moments and the elements' shares have a Gaussian smearing of 0.1 eV. The PAW data and the cutoff, of 561 eV, are the defaults of the DFT code.", "The remaining notes are on the crystal's structure and ground state.", "In its magnetic order, a distortion strains the crystal by up to 0.9%, which is averaged out in the structure that is given."]}, "run_times": {"this_property": ["r²SCAN single point (12 atoms, 243 k-points, spin-polarised): 50 s on 4 vCPUs (Intel Xeon).", "NumPy and SciPy, dipolar sum over the spin density: 6 s on 4 vCPUs (Intel Xeon).", "r²SCAN single point with force-theorem magnetic anisotropy, continued from the converged state (12 atoms, 243 k-points, 1,944-point k-mesh for the non-self-consistent bands, spin-polarised): 16 min on 4 vCPUs (Intel Xeon).", "Together these used 66 vCPU-minutes."]}}